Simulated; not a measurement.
{"formula": "Rb2PbPuS4", "space_group": "P2/m", "property": "altermagnetism and spin splitting", "method": {"name": "r²SCAN+rVV10", "program": "dft", "known_error": "Its classing of a given order agreed with a second analysis for all 137 antiferromagnets in our tests, so it is as sure as the calculated order and structure."}, "notes": ["The values leave out spin–orbit coupling.", "The remaining notes are on the crystal's structure and ground state.", "A partly filled 5f shell has several states in r²SCAN, and a calculation can end in one that is up to 0.1 eV per atom above the lowest, with another gap and another ranking of the magnetic orders.", "The moments on plutonium are the spins alone, without the orbital moment, which opposes the spin and is usually as large or larger. The real moments on plutonium, and their order, may be quite different, or they may vanish. With five 5f electrons plutonium's real moment is about 1 μB at most, and with six it is zero, so a larger spin here doesn't mean a larger real moment.", "r²SCAN puts the filled 5f levels of plutonium too high and the empty ones too low, so the real gap may be much wider than r²SCAN's.", "r²SCAN+rVV10 can choose the wrong magnetic order, or give one to a crystal that really has none."], "values": {"is_altermagnet": false, "largest_spin_moment_within_a_sphere_μB": 4.1}, "structure": {"cell": {"a": 7.307, "b": 4.178, "c": 7.886, "beta": 107.47}, "sites": [["Rb", "1a", 0, 0, 0], ["Rb", "1e", 0.5, 0.5, 0], ["Pb", "1f", 0, 0.5, 0.5], ["Pu", "1g", 0.5, 0, 0.5], ["S", "2m", 0.2616, 0, 0.6991], ["S", "2n", 0.2889, 0.5, 0.3069]], "relaxed_in": "r²SCAN+rVV10", "starting_structure": "a calculated one from the Alexandria database"}, "ground_state": {"method": "r²SCAN+rVV10", "program": "dft", "energy_above_hull_meV_per_atom": 0, "magnetic_order": "antiferromagnetic"}, "notes_on_the_results": {"notes": ["In the calculated order, spins are parallel out to 4.18 Å, and opposed in all of the Pu–Pu pairs at 7.31 Å and in none at 7.89 Å. The real crystal's pattern can be another.", "It isn't an altermagnet, since a translation takes one spin's atoms to the other's, which makes the two spins' bands the same at every k-point. None of the orders that were searched is one."]}}